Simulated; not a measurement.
{"material": "amorphous H₃₀Si₂₉N₂₇C₁₄ at 2.212 g/cm³", "family": "covalent amorphous films", "design": {"base": "Si", "second": "H", "second_percent": 30, "third": "N", "third_percent": 27, "fourth": "C", "fourth_percent": 14, "packing": 85}, "nominal_atomic_percent": {"C": 14.0, "H": 30.0, "N": 27.0, "Si": 29.0}, "method": "One cell of this glass, which learned potentials quenched from the melt and DFT then relaxed. One cell's values scatter about the glass's. Springs hindered gas molecules from forming while it was hot, and where there is Si they also hinder any O from bonding to C or H. The density is an input. So fast a quench leaves far more dangling bonds than a real film has, and the composition may really crystallise or unmix. VASP then calculated the cells in r²SCAN+rVV10 at one k-point, without spin. A cell counts as relaxed if no force is over 0.15 eV/Å. A learned potential proposes how the ions follow a strain or a field, and directions in which it slides are pinned. That can leave one cell's modulus a fifth too high. The moduli are Voigt's averages, an upper bound. Neighbours are counted within 0.4 Å of the sum of their covalent radii but not across four-membered rings, and their means are over the atoms other than hydrogen. The mean bond length averages each kind of bond's median, and leaves out bonds to hydrogen. The formation energy is from the elements' crystals and molecules, whose runs had their own cutoff and k-meshes, with no correction. The electrons' responses are plain r²SCAN's. The spectrum is of independent electrons on a finer mesh, with the empty bands raised by HSE06's shift. The index is at 633 nm, from ε∞ in a finite field, with that spectrum's dispersion. A defect's absorption can pull a cell's index below √ε∞.", "check_against_measurements": {"summary": "Against measurements on deposited films, at their measured densities, this method's mean error, and its root-mean-square error in a change, were: Young's modulus 15% high and 31% (9 cases, and 4 with no value); index 31% high and 76% (10 cases, and 7 with no value); dielectric constant κ 4% low and 23% (13 cases, and 1 with no value). Over amorphous materials of all sorts, they were 1% high and 2% for 50 bond lengths, and 1% high and 13% for 53 coordination numbers. The index did no better than predicting no change. No formation energy or thermal conductivity was compared.", "properties": {"Young's modulus": {"bar": "missed, with an error in a change of 31%, against a bar of 22% and 143% for predicting no change", "least_change_taken_as_resolved": "37%"}, "dielectric constant κ": {"bar": "missed, with an error in a change of 23%, against a bar of 15% and 40% for predicting no change", "least_change_taken_as_resolved": "27%"}, "mean bond length": {"bar": "missed, with an error in a change of 2.7% among films, against a bar of 2% and 22% for predicting no change", "least_change_taken_as_resolved": "4%"}, "mean coordination number": {"bar": "missed, with an error in a change of 13% (15% among films), against a bar of 10% and 69% for predicting no change", "least_change_taken_as_resolved": "17%"}}, "failed": {"refractive index": "an error in a change of 76%, against a bar of 3.5% and 18% for predicting no change"}}, "atoms_in_the_cell": {"C": 18, "H": 38, "N": 34, "Si": 37}, "density_g_per_cm3": 2.212, "youngs_modulus_gpa": 122.955, "mean_coordination": 3.607, "mean_bond_length_angstrom": 1.795, "formation_energy_ev_per_atom": -0.464, "pressure_gpa": -1.618, "bulk_modulus_gpa": 75.343, "shear_modulus_gpa": 50.063, "failures": [], "structure_from_the_learned_potential": {"cubic_cell_side_angstrom": 10.994, "positions_angstrom": {"C": [[6.742, 10.234, 7.735], [2.871, 6.276, 7.356], [0.323, 3.579, 7.934], [6.779, 9.204, 10.953], [3.368, 0.008, 1.615], [7.219, 7.261, 2.479], [10.232, 9.268, 8.428], [8.341, 3.235, 3.923], [1.061, 0.549, 7.253], [7.631, 3.159, 9.471], [0.684, 3.057, 1.417], [1.933, 6.444, 10.446], [5.582, 4.966, 8.07], [9.133, 1.616, 7.237], [4.713, 8.574, 2.793], [4.853, 10.68, 4.687], [9.591, 6.48, 9.543], [7.888, 1.871, 1.205]], "H": [[0.535, 4.014, 0.915], [10.915, 2.375, 1.039], [3.412, 2.036, 4.322], [9.797, 10.833, 3.632], [5.852, 10.795, 7.402], [10.962, 3.634, 4.922], [3.175, 2.415, 7.896], [8.575, 3.527, 9.897], [5.23, 7.706, 9.919], [2.047, 0.768, 7.672], [9.3, 10.24, 10.947], [1.471, 5.122, 2.842], [4.595, 4.137, 4.156], [2.103, 1.555, 10.053], [4.177, 0.437, 1.023], [10.294, 1.426, 10.406], [0.713, 7.116, 1.8], [9.11, 10.064, 6.296], [0.392, 6.871, 7.135], [4.608, 7.486, 2.685], [4.782, 0.15, 5.675], [1.127, 0.747, 6.179], [5.476, 6.026, 6.217], [4.141, 3.719, 6.1], [10.562, 6.636, 10.006], [8.467, 1.041, 1.606], [3.031, 5.7, 6.438], [1.134, 6.2, 0.153], [1.978, 5.905, 7.846], [9.493, 1.876, 6.221], [1.596, 0.35, 2.419], [9.182, 2.533, 3.818], [3.996, 0.062, 4.121], [1.37, 3.591, 7.617], [0.338, 3.989, 8.95], [9.523, 5.45, 9.209], [1.888, 5.704, 9.652], [0.468, 3.203, 2.476]], "N": [[3.15, 8.438, 0.447], [6.235, 4.237, 2.068], [7.31, 10.076, 2.942], [7.555, 0.68, 5.179], [2.807, 2.121, 10.531], [4.886, 7.902, 7.514], [10.406, 6.72, 6.845], [7.002, 5.692, 10.909], [4.989, 3.749, 10.505], [6.005, 2.003, 3.637], [8.66, 4.575, 7.251], [0.558, 9.095, 5.813], [4.52, 5.874, 1.368], [8.068, 5.967, 4.97], [6.096, 5.359, 6.673], [7.831, 7.416, 7.42], [7.555, 8.34, 10.403], [3.19, 8.49, 5.374], [9.767, 5.77, 2.788], [6.589, 2.75, 6.643], [3.706, 3.097, 1.974], [5.585, 1.061, 10.188], [1.704, 9.158, 2.85], [0.677, 7.151, 4.352], [10.796, 0.891, 9.699], [4.155, 2.297, 8.131], [8.984, 8.415, 4.617], [2.352, 0.792, 1.901], [10.539, 4.533, 5.134], [6.24, 8.205, 5.284], [9.811, 8.709, 2.117], [0.668, 9.246, 10.973], [2.14, 8.893, 8.328], [4.582, 6.928, 9.869]], "Si": [[0.423, 6.109, 3.076], [3.19, 8.086, 7.12], [7.518, 7.479, 4.358], [4.742, 4.156, 1.15], [9.103, 4.873, 4.157], [0.711, 9.695, 7.474], [9.407, 7.704, 8.182], [6.322, 5.88, 1.531], [8.163, 0.067, 6.722], [10.306, 4.774, 6.835], [6.458, 0.212, 3.975], [6.459, 8.471, 7.07], [6.42, 8.908, 1.952], [1.938, 8.368, 10.087], [1.672, 8.565, 4.552], [4.482, 6.379, 8.301], [7.272, 1.644, 10.539], [4.386, 2.227, 9.831], [7.702, 5.849, 6.639], [10.786, 1.622, 8.101], [6.376, 4.516, 9.754], [7.128, 2.342, 5.07], [9.003, 7.111, 1.882], [6.624, 10.683, 9.677], [4.754, 8.869, 4.622], [3.601, 6.771, 0.21], [2.371, 2.372, 1.161], [0.456, 8.773, 1.633], [7.983, 3.0, 7.685], [10.444, 7.84, 5.37], [5.071, 3.424, 7.184], [7.24, 2.906, 2.441], [8.293, 6.818, 10.755], [8.999, 9.638, 3.359], [3.241, 9.233, 1.944], [10.397, 10.155, 9.991], [4.394, 2.82, 3.558]]}}, "structure_relaxed_by_dft": {"cubic_cell_side_angstrom": 10.994, "positions_angstrom": {"C": [[6.822, 10.216, 7.763], [2.873, 6.34, 7.417], [0.343, 3.588, 7.962], [6.784, 9.186, 10.953], [3.535, 0.412, 2.054], [7.225, 7.217, 2.502], [10.267, 9.252, 8.455], [8.278, 3.235, 3.878], [1.04, 0.573, 7.219], [7.609, 3.139, 9.445], [0.565, 3.206, 1.103], [1.992, 6.606, 10.502], [5.544, 4.95, 8.093], [9.151, 1.641, 7.241], [4.737, 8.649, 2.834], [4.965, 10.63, 4.878], [9.603, 6.433, 9.564], [7.913, 1.898, 1.162]], "H": [[0.575, 4.177, 0.594], [10.668, 2.666, 0.772], [2.869, 1.712, 4.168], [9.863, 10.816, 3.689], [5.919, 10.767, 7.442], [0.047, 3.639, 4.885], [3.198, 2.264, 7.814], [8.57, 3.506, 9.844], [5.147, 7.909, 9.862], [2.05, 0.78, 7.593], [9.282, 10.238, 10.967], [1.52, 5.14, 2.806], [4.326, 3.364, 4.05], [2.151, 1.355, 9.855], [4.108, 0.596, 1.128], [10.42, 1.432, 10.456], [0.733, 7.126, 1.797], [9.192, 10.075, 6.313], [0.449, 6.845, 7.143], [4.535, 7.584, 2.656], [5.016, 0.027, 5.896], [1.059, 0.761, 6.137], [5.442, 5.662, 6.07], [4.183, 3.79, 6.033], [10.58, 6.51, 10.041], [8.376, 0.999, 1.583], [3.045, 5.768, 6.496], [1.171, 6.382, 0.185], [1.991, 5.961, 7.921], [9.504, 1.897, 6.219], [1.561, 0.737, 2.619], [9.089, 2.5, 3.735], [4.067, 0.054, 4.422], [1.409, 3.601, 7.699], [0.302, 4.014, 8.978], [9.46, 5.419, 9.195], [1.983, 5.856, 9.716], [0.394, 3.401, 2.166]], "N": [[3.213, 8.66, 0.512], [6.124, 4.188, 2.079], [7.372, 10.013, 2.988], [7.608, 0.676, 5.208], [2.759, 1.989, 10.37], [4.917, 7.944, 7.547], [10.46, 6.695, 6.862], [7.007, 5.664, 10.932], [4.936, 3.724, 10.514], [6.032, 1.809, 3.539], [8.688, 4.574, 7.263], [0.599, 9.069, 5.844], [4.509, 5.915, 1.379], [8.082, 5.937, 4.993], [6.114, 5.456, 6.799], [7.892, 7.404, 7.448], [7.573, 8.328, 10.418], [3.224, 8.481, 5.403], [9.798, 5.784, 2.818], [6.581, 2.792, 6.582], [3.459, 3.097, 1.821], [5.614, 1.039, 10.114], [1.762, 9.186, 2.89], [0.712, 7.164, 4.345], [10.795, 0.878, 9.688], [4.174, 2.268, 8.092], [9.019, 8.383, 4.643], [2.101, 0.79, 1.758], [10.536, 4.486, 5.135], [6.285, 8.162, 5.318], [9.858, 8.686, 2.153], [0.656, 9.272, 0.014], [2.186, 9.001, 8.361], [4.605, 7.055, 9.905]], "Si": [[0.463, 6.128, 3.06], [3.221, 8.148, 7.161], [7.542, 7.448, 4.375], [4.603, 4.143, 1.19], [9.102, 4.836, 4.149], [0.729, 9.717, 7.485], [9.465, 7.675, 8.208], [6.295, 5.822, 1.559], [8.221, 0.073, 6.731], [10.33, 4.747, 6.83], [6.51, 0.149, 4.018], [6.509, 8.446, 7.089], [6.44, 8.885, 1.996], [2.004, 8.517, 10.144], [1.716, 8.577, 4.568], [4.498, 6.423, 8.351], [7.277, 1.637, 10.529], [4.369, 2.186, 9.811], [7.721, 5.849, 6.663], [10.796, 1.644, 8.112], [6.348, 4.479, 9.783], [7.087, 2.312, 5.005], [9.022, 7.099, 1.91], [6.65, 10.662, 9.67], [4.8, 8.849, 4.676], [3.647, 6.942, 0.286], [2.183, 2.305, 0.956], [0.514, 8.854, 1.686], [7.97, 3.008, 7.65], [10.484, 7.817, 5.388], [5.047, 3.403, 7.163], [7.13, 2.837, 2.422], [8.305, 6.79, 10.783], [9.051, 9.621, 3.397], [3.329, 9.549, 2.028], [10.395, 10.155, 10.015], [4.017, 2.123, 3.248]]}}, "run_times": ["melt and quenches on learned NEPs in LAMMPS, and an anneal on PET-MAD-S 1.6, 6 runs (127 to 130 atoms): 3,832 to 4,075 s each on 4 vCPUs (Intel Xeon).", "r²SCAN+rVV10 relaxation in VASP, 6 runs (127 to 130 atoms): 359 to 1,983 s each on 16 vCPUs (AMD EPYC).", "r²SCAN response to a field in VASP, 4 runs (127 to 130 atoms): 887 to 1,617 s each on 16 vCPUs (AMD EPYC, Intel Xeon).", "r²SCAN+rVV10 force constants in VASP, 4 runs (127 to 130 atoms): 515 to 1,048 s each on 16 vCPUs (AMD EPYC, Intel Xeon).", "r²SCAN+rVV10 elastic constants in VASP, 6 runs (127 to 130 atoms): 770 to 1,396 s each on 16 vCPUs (AMD EPYC, Intel Xeon).", "HSE06 levels in VASP, 4 runs (127 to 130 atoms): 107 to 151 s each on 16 vCPUs (AMD EPYC, Intel Xeon).", "r²SCAN optical spectrum in VASP, 4 runs (127 to 130 atoms): 393 to 697 s each on 16 vCPUs (AMD EPYC, Intel Xeon).", "r²SCAN response to a field in VASP (again, by damped steps, as the Born charges had missed their sum rule) (130 atoms): 2,289 s on 16 vCPUs (AMD EPYC)."]}